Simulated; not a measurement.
{"formula": "La2ScAlS6", "space_group": "P2_1/c", "property": "phonon spectrum", "method": {"name": "harmonic phonons by finite displacements in r²SCAN", "program": "The DFT code for the forces and phonopy 4.13 for the interpolation, with our own scripts for the force constants and sums", "known_error": "In our tests of r²SCAN on insulators without moments, the highest optical frequency at Γ, without any longitudinal shift, was typically 1.3% from the measured one (91 crystals) and the entropy at 298 K 1.2% (62), with nine in ten within about 6 and 4%, but one soft polar mode was 30% too low."}, "notes": ["The force constants are from frozen waves at 8 distinct wavevectors, on a superlattice that is at least 13 Å across.", "The LO–TO splitting is from Born charges and ε∞ found by perturbation theory with r²SCAN.", "The optical frequencies at Γ are without the shift of the longitudinal modes.", "The sums over the modes are given whether or not the crystal survives to each temperature, and leave out anharmonicity and thermal expansion.", "An instability between the calculated wavevectors could be missed, as could a weak one to a uniform strain.", "The Debye temperature is that of a Debye spectrum with the same mean frequency, and can lie far from the usual one, which rests on the sound waves.", "The dispersion's lines are in the reciprocal axes of the conventional cell, and run from Γ up to the wave that doubles the primitive cell. A point with * is interpolated, which is least sure for the lowest branches, and can make a real mode imaginary. At ζ = 0 the longitudinal modes have their shift for that direction.", "Wavevectors q are in the reciprocal axes of the conventional cell.", "The remaining notes are on the crystal's structure and ground state.", "The gap in r²SCAN is typically 20 to 30% too narrow, by our tests."], "structure": {"cell": {"a": 6.523, "b": 7.056, "c": 11.451, "beta": 124.4}, "sites": [["La", "4e", 0.282, 0.0912, 0.752], ["Sc", "2a", 0, 0, 0], ["Al", "2d", 0.5, 0, 0.5], ["S", "4e", 0.1547, 0.0204, 0.2585], ["S", "4e", 0.2449, 0.6839, 0.0508], ["S", "4e", 0.3709, 0.1977, 0.052]], "relaxed_in": "r²SCAN", "starting_structure": "a calculated one from the Alexandria database"}, "values": {"has_imaginary_modes": false, "highest_frequency_cm-1": 410, "optical_frequencies_at_gamma_cm-1": [68, 78, 80, 83, 89, 91, 99, 108, 116, 117, 119, 123, 127, 137, 153, 160, 167, 167, 172, 172, 174, 178, 178, 190, 190, 194, 195, 205, 206, 207, 220, 221, 227, 228, 233, 239, 244, 249, 256, 259, 262, 268, 272, 282, 285, 295, 300, 302, 309, 310, 321, 329, 330, 343, 344, 345, 359], "highest_longitudinal_frequency_at_gamma_cm-1": 410, "frequencies_at_zone_boundary_cm-1": {"q = (1/2, 0, 0)": [43, 53, 61, 67, 68, 75, 76, 76, 82, 84, 90, 92, 149, 152, 156, 157, 160, 163, 164, 166, 174, 177, 182, 183, 187, 188, 194, 196, 201, 204, 208, 210, 212, 215, 221, 224, 224, 229, 232, 241, 244, 246, 251, 259, 266, 268, 275, 279, 288, 292, 292, 302, 304, 308, 322, 325, 366, 374, 385, 385], "q = (1/2, 1/2, 1/2)": [48, 48, 68, 68, 69, 69, 82, 82, 83, 83, 101, 101, 122, 122, 134, 134, 145, 145, 163, 163, 169, 169, 179, 179, 184, 184, 188, 188, 195, 195, 210, 210, 220, 220, 228, 228, 233, 233, 239, 239, 249, 249, 254, 254, 278, 278, 292, 292, 305, 305, 320, 320, 323, 323, 327, 327, 344, 344, 349, 349], "q = (0, 0, 1/2)": [49, 49, 58, 58, 75, 75, 84, 84, 95, 95, 101, 101, 122, 122, 133, 133, 152, 152, 163, 163, 171, 171, 176, 176, 182, 182, 187, 187, 202, 202, 209, 209, 220, 220, 228, 228, 232, 232, 244, 244, 260, 260, 266, 266, 272, 272, 279, 279, 286, 286, 295, 295, 309, 309, 314, 314, 363, 363, 395, 395], "q = (1/2, 0, 1/2)": [51, 51, 64, 64, 67, 67, 80, 80, 82, 82, 100, 100, 130, 130, 152, 152, 158, 158, 165, 165, 175, 175, 177, 177, 190, 190, 195, 195, 204, 204, 208, 208, 215, 215, 222, 222, 229, 229, 235, 235, 240, 240, 254, 254, 266, 266, 281, 281, 300, 300, 305, 305, 321, 321, 341, 341, 359, 359, 362, 362], "q = (1/2, 1/2, 0)": [56, 56, 58, 58, 71, 71, 74, 74, 87, 87, 93, 93, 138, 138, 140, 140, 159, 159, 165, 165, 169, 169, 174, 174, 184, 184, 187, 187, 203, 203, 208, 208, 224, 224, 231, 231, 236, 236, 242, 242, 246, 246, 262, 262, 267, 267, 281, 281, 292, 292, 302, 302, 313, 313, 323, 323, 358, 358, 375, 375], "q = (0, 1/2, 1/2)": [58, 58, 62, 62, 72, 72, 78, 78, 88, 88, 97, 97, 141, 141, 151, 151, 158, 158, 169, 169, 169, 169, 176, 176, 182, 182, 194, 194, 198, 198, 209, 209, 221, 221, 232, 232, 238, 238, 242, 242, 257, 257, 262, 262, 264, 264, 279, 279, 286, 286, 289, 289, 296, 296, 320, 320, 376, 376, 391, 391], "q = (0, 1/2, 0)": [62, 62, 71, 71, 77, 77, 84, 84, 87, 87, 90, 90, 117, 117, 152, 152, 159, 159, 162, 162, 166, 166, 181, 181, 181, 181, 188, 188, 194, 194, 210, 210, 220, 220, 229, 229, 238, 238, 243, 243, 253, 253, 258, 258, 276, 276, 281, 281, 289, 289, 296, 296, 322, 322, 342, 342, 362, 362, 363, 363]}, "dispersion_cm-1": {"(ζ, 0, 0)": {"ζ = 0": [0, 0, 0, 68, 78, 80, 83, 89, 91, 99, 108, 117, 117, 119, 125, 135, 137, 153, 160, 167, 167, 171, 174, 178, 178, 187, 190, 190, 195, 196, 205, 207, 219, 220, 227, 228, 233, 239, 243, 244, 255, 256, 259, 265, 268, 273, 282, 288, 295, 300, 303, 309, 317, 328, 329, 330, 344, 345, 359, 395], "ζ = 1/4*": [40, 47, 59, 68, 71, 71, 78, 81, 89, 91, 91, 105, 126, 136, 140, 144, 147, 159, 160, 165, 167, 174, 177, 182, 184, 189, 191, 197, 199, 202, 210, 215, 220, 221, 224, 224, 227, 228, 231, 243, 249, 252, 259, 262, 263, 271, 283, 284, 292, 295, 302, 305, 307, 311, 324, 324, 354, 368, 375, 390], "ζ = 1/2": [43, 53, 61, 67, 68, 75, 76, 76, 82, 84, 90, 92, 149, 152, 156, 157, 160, 163, 164, 166, 174, 177, 182, 183, 187, 188, 194, 196, 201, 204, 208, 210, 212, 215, 221, 224, 224, 229, 232, 241, 244, 246, 251, 259, 266, 268, 275, 279, 288, 292, 292, 302, 304, 308, 322, 325, 366, 374, 385, 385]}, "(0, ζ, 0)": {"ζ = 0": [0, 0, 0, 68, 78, 80, 83, 89, 91, 99, 108, 116, 117, 119, 123, 127, 137, 153, 160, 167, 169, 172, 174, 178, 178, 178, 190, 194, 195, 197, 205, 206, 208, 221, 227, 228, 233, 239, 244, 249, 256, 259, 262, 268, 273, 282, 284, 285, 296, 301, 308, 310, 321, 329, 329, 343, 344, 345, 359, 374], "ζ = 1/4*": [35, 41, 60, 71, 77, 80, 81, 87, 88, 90, 95, 106, 120, 120, 131, 138, 147, 155, 158, 164, 168, 174, 174, 176, 182, 185, 188, 192, 196, 201, 204, 207, 212, 223, 225, 230, 237, 239, 241, 250, 254, 256, 256, 264, 272, 276, 287, 289, 290, 295, 299, 303, 317, 328, 342, 343, 347, 352, 363, 372], "ζ = 1/2": [62, 62, 71, 71, 77, 77, 84, 84, 87, 87, 90, 90, 117, 117, 152, 152, 159, 159, 162, 162, 166, 166, 181, 181, 181, 181, 188, 188, 194, 194, 210, 210, 220, 220, 229, 229, 238, 238, 243, 243, 253, 253, 258, 258, 276, 276, 281, 281, 289, 289, 296, 296, 322, 322, 342, 342, 362, 362, 363, 363]}, "(0, 0, ζ)": {"ζ = 0": [0, 0, 0, 68, 78, 80, 83, 89, 91, 99, 108, 117, 117, 119, 123, 137, 138, 153, 160, 167, 167, 171, 173, 174, 178, 178, 190, 190, 195, 198, 205, 207, 212, 219, 227, 228, 233, 239, 244, 247, 256, 259, 262, 268, 269, 273, 282, 286, 295, 300, 303, 309, 310, 322, 329, 330, 344, 345, 359, 410], "ζ = 1/4*": [26, 31, 48, 63, 75, 79, 81, 87, 94, 94, 104, 110, 119, 123, 126, 137, 145, 156, 162, 164, 169, 171, 174, 177, 179, 179, 188, 190, 195, 199, 204, 213, 213, 221, 225, 228, 232, 241, 244, 246, 257, 260, 263, 267, 270, 274, 279, 288, 292, 294, 296, 306, 307, 310, 317, 318, 352, 364, 372, 407], "ζ = 1/2": [49, 49, 58, 58, 75, 75, 84, 84, 95, 95, 101, 101, 122, 122, 133, 133, 152, 152, 163, 163, 171, 171, 176, 176, 182, 182, 187, 187, 202, 202, 209, 209, 220, 220, 228, 228, 232, 232, 244, 244, 260, 260, 266, 266, 272, 272, 279, 279, 286, 286, 295, 295, 309, 309, 314, 314, 363, 363, 395, 395]}}, "density_of_states": {"bin_width_cm-1": 25, "percent_of_modes": [0, 2, 8, 10, 2, 6, 11, 11, 9, 11, 8, 8, 7, 2, 4, 2, 0]}, "mean_frequency_cm-1": 204, "mean_frequency_by_element_cm-1": {"La": 102, "Sc": 214, "Al": 252, "S": 229}, "debye_temperature_of_the_mean_frequency_K": 392, "widest_gap_cm-1": 0, "zero_point_energy_meV_per_atom": 38.0, "vibrational_free_energy_meV_per_atom": {"50 K": 38, "100 K": 35, "200 K": 19, "298 K": -7, "600 K": -128, "1000 K": -347}, "vibrational_entropy_J_per_K_mol_atoms": {"50 K": 2.7, "100 K": 8.9, "200 K": 20.8, "298 K": 29.5, "600 K": 46.1, "1000 K": 58.6}, "isochoric_heat_capacity_J_per_K_mol_atoms": {"50 K": 5.3, "100 K": 13.2, "200 K": 20.5, "298 K": 22.7, "600 K": 24.4, "1000 K": 24.7}, "isochoric_specific_heat_at_298_K_J_per_g_K": 0.42, "mean_on_site_force_constant_N_per_m": {"La": 111, "Sc": 138, "Al": 111, "S": 109}, "rms_displacement_along_one_axis_at_298_K_Å": {"La": 0.095, "Sc": 0.086, "Al": 0.092, "S": 0.092}, "rms_displacement_along_one_axis_at_0_K_Å": {"La": 0.038, "Sc": 0.046, "Al": 0.054, "S": 0.052}, "rms_displacement_by_axis_at_298_K_Å": {"La": {"a": 0.104, "b": 0.086, "c": 0.097}, "Sc": {"a": 0.088, "b": 0.088, "c": 0.086}, "Al": {"a": 0.094, "b": 0.097, "c": 0.087}, "S": {"a": 0.096, "b": 0.091, "c": 0.091}}}, "ground_state": {"method": "r²SCAN", "program": "dft", "energy_above_hull_meV_per_atom": 28, "magnetic_order": "none"}, "notes_on_the_results": {"notes": ["The zone's boundary is listed only where a wave doubles the cell. The softest mode there has 67% of its kinetic energy on La and 26% on S, and moves the atoms mostly along a.", "The spectrum has no gap wider than 6 cm⁻¹."]}, "run_times": {"this_property": ["r²SCAN single point, 145 runs: from 10 s (20 atoms, 64 k-points) to 74 s (40 atoms, 32 k-points) on 16 vCPUs, summing to 75 min.", "r²SCAN DFPT permittivity and Born charges with their ground state (20 atoms, 36 k-points, further k-points of its own for the field's response): 40 s on 16 vCPUs (AMD EPYC).", "phonopy, phonon spectrum and thermal properties from given force constants (20 atoms): 4 s on 4 vCPUs (AMD EPYC).", "phonopy, phonon density of states from given force constants (20 atoms): 2 s on 4 vCPUs (AMD EPYC).", "phonopy, phonon dispersion from given force constants (20 atoms): 1 s on 4 vCPUs (AMD EPYC).", "Together these used 20 vCPU-hours."]}}